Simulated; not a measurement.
{"step": "AlH(CH3)2* → Al(CH3)2* + H*", "covered_by": "Br*, 10 in the cell, or 7.2 a nm²", "face": "Al₃Ta(110)", "about": "Part of a network of reactions for the thermal atomic layer deposition of Al3Ta on itself. The slab was cut from the crystal at rev-vdW-DF2's lattice (a = 3.846, c = 8.550 Å), and is 8.1 Å thick, with its lowest 57% of atoms held and Al outermost. In rev-vdW-DF2 it had the lowest surface energy of 23 endings of 9 low-index faces that aren't polar, each in its smallest cell, at chemical potentials midway between those of the film's equilibria with its two neighbouring solids. In rev-vdW-DF2's tests of this slab with Cl, CO and an adatom, a finer k-mesh than the energies' moved an energy of adsorption by up to 0.01 eV (0.7%), a wider cell (where the site was the same) by 0.01 eV (0.6%), and more held layers by 0.04 eV (2.3%), where the percentages are of those energies' mean size.", "method": "Plane-wave PAW DFT in our DFT code. rev-vdW-DF2 made the structures and vibrations, from starts that learned potentials proposed, and r²SCAN+rVV10, optB88-vdW and RPBE are single points on those structures. optB88-vdW is close kin to rev-vdW-DF2, so their agreement shows little. RPBE has no dispersion, so it binds large fragments too weakly, to the slab and to each other. A star marks what is adsorbed. Energies are electronic, with no zero-point energy unless they say so. PET-MAD ran with D3 dispersion. The slab is Al66Ta18, with its lowest 48 atoms held, in a cell of 1.40 nm² by 27.5 Å, with a dipole correction. Its k-mesh is 2×2 shifted for structures and 3×3 for energies, which are extrapolated from a Gaussian smearing of 0.2 eV. Each energy had a search for lower electronic states. rev-vdW-DF2's also tested for a magnet, and the other methods have spin only where it found one. In a bond or a structure the slab's atoms are marked (s) and the layer's (l), and z is from the slab's highest atom under the layer alone. Atoms count as bonded within 1.22 times the sum of their covalent radii plus 0.1 Å, and hollows of different stacking aren't told apart. Wavenumbers are with the slab held still, so by the reduced mass the stretch of a bond to one of its atoms is too low, by up to about half where that atom is much the lighter. The layer is held still too, so the stretch of a heavy atom's bond to one of its light atoms can be several times too low. The layer's copies are spectators, and whatever the equation names is added to them. Every structure has that same count, which stay whole on the slab but are arranged anew, and its energy is taken against the layer alone, as its own search arranged it, which needn't be the lowest way. What is added can squeeze the spectators into the rest of a small cell, which can cost more than on a wide face at this coverage. Only a metal atom that is added, bare or in a complex, may bond to spectators, and not if one of its ligands is their like. Any other bond to one counts as another species, and so as another step. Whether such a layer would form, or last at a process's temperature, isn't tested here. Each reactant and product is at its lowest found, in a cell of its own with the whole layer. But AlH(CH3)2* was sought by landing the free molecule, so a lower form may lie behind a barrier. A path may pass through such a form, and the values still count from the given one.", "the_layer_alone_in_rev-vdW-DF2": {"copies_by_their_bonds": {"Br to 2 Al": 8, "Br to 2 Al and 1 Ta": 1, "Br to 1 Al": 1}, "it_rebuilds_the_face": "It moves atoms of the slab by up to about 1.6 Å."}, "search": "The learned potential PET-MAD began 18 scans and 40 guesses with the bonds half made, tried tops in 80 further arrangements of the spectators, and refined the lowest. DFT tried 3 of its lowest paths, and a lower one may exist. Moves between sites, of the spectators too, are taken to be faster than the step.", "known_errors": ["Against 15 barriers of small molecules on Ru, Rh, Ir and NiAl, derived from measurements (three are those of functionals that match molecular beams, one of them RPBE), the mean absolute error was 0.41 eV (46% of the mean size) in rev-vdW-DF2, 0.50 (55%) in r²SCAN+rVV10, 0.35 (39%) in optB88-vdW and 0.16 (18%) in RPBE. On average rev-vdW-DF2 put the 7 from the gas 0.56 eV (77%) too low, the 5 splittings on the surface 0.29 eV (31%) too low and the 3 recombinations 0.28 eV (22%) too high. In rev-vdW-DF2, 29 differences between them of over 0.2 eV (0.87 on average) were 58% off, and 86% had the right sign. So rev-vdW-DF2 missed our pass mark (0.2 eV and 25%, with differences under 50% off and 85% right in sign). RPBE met it. Trends between faces are barely tested. No measured case had a halogen, a precursor or a large ligand, or was on Mo or a silicide.", "In all 26 whole reactions that were checked against tabulated enthalpies (of metal halides, carbonyls and RuO₄), all four methods put the way from the gaseous precursor to the film too far uphill, by a mean 1.6 to 1.9 eV a molecule (47% to 57% of the mean size). Their spread doesn't show this error, and how it's shared among the steps is unknown.", "That check is of clean faces. Among spectators only two values were checked, water's binding among O on Ru and CO's barrier to burning among O on Rh (with 0.44 of a layer, against the measured 0.5), and the mean absolute error was 0.18 eV (20% of the mean size) in rev-vdW-DF2, 0.33 (37%) in r²SCAN+rVV10, 0.18 (21%) in optB88-vdW and 0.27 (30%) in RPBE. These are too few for a pass.", "A lower arrangement may exist. A fragment that is no step's reactant has seldom had such a start.", "Of 161 random states and tops on covered faces, a search twice as long from another seed found one lower by over 0.1 eV for 29 (18%), by 1.12 eV at most, and only a higher one for 25. It found one for 1 of the 2 that had none.", "In 14 random cases with no spin in the narrower cells, VASP's r²SCAN+rVV10 gave the saddles' heights over their two ends within 0.008 eV of this program's on average (1.0% of their mean size), and 0.04 eV at worst."], "outcome": "The top is a saddle that was converged on DFT's forces, with a negative curvature along its mode. DFT relaxations from its two sides gave the structures before and after it. Those could stop at 0.05 eV/Å, so either may be a shelf and no true minimum.", "top_above_the_free_molecule_eV": {"covered": {"r²SCAN+rVV10": -0.81, "optB88-vdW": -0.54, "RPBE": 0.74, "signs": "differ, but only by RPBE's"}, "clean": {"rev-vdW-DF2": -1.25, "r²SCAN+rVV10": -1.41, "optB88-vdW": -1.2, "RPBE": -0.56}}, "top_above_the_products_eV": {"covered": {"rev-vdW-DF2": 1.62, "r²SCAN+rVV10": 1.69, "optB88-vdW": 1.73, "RPBE": 2.31, "range": "0.69 eV, 38% of their mean size (0.11 eV without RPBE)"}, "clean": {"rev-vdW-DF2": -0.2, "r²SCAN+rVV10": -0.22, "optB88-vdW": -0.19, "RPBE": -0.17}}, "rise_of_the_top_from_the_clean_face_eV": {"r²SCAN+rVV10": 0.59, "optB88-vdW": 0.66, "RPBE": 1.3, "signs": "agree"}, "rates": {"about": "By transition-state theory, at kT/h over the highest in free energy of the top and the two sides, with no tunnelling, diffusion or count of equivalent paths. Where two fragments meet, a constant is per site, and is to be multiplied by both coverages. The adsorbate's atoms vibrate harmonically on a rigid slab, with imaginary modes and those under 50 cm⁻¹ raised to that, which understates the entropy of what is loosely bound. They leave out the layer's own vibrations and the entropy of its arrangements. The reactants apart have no energy here, so no rise to them is counted.", "°C": [200, 300, 400], "backward": {"rev-vdW-DF2_zero_point_change_to_the_top_eV": -0.02, "rev-vdW-DF2_prefactor_over_the_top_at_300_°C_per_s": "3.9e+11", "log10_rate_constant_per_s": {"rev-vdW-DF2": [-5.4, -2.5, -0.4], "r²SCAN+rVV10": [-6.2, -3.1, -0.9], "optB88-vdW": [-6.7, -3.5, -1.3], "RPBE": [-12.8, -8.6, -5.6], "range": [7.4, 6.1, 5.2], "range_without_RPBE": [1.3, 1.0, 0.9]}}}, "in_rev-vdW-DF2": {"apart": {"Al(CH3)2*": "it lies clear of the slab; Al to a spectator's Br (×2)", "H*": "H to 1 Al and 1 Ta"}, "along_the_path": {"before": {"eV_against_the_top_on_the_structures_mesh": -0.02, "parting_Al1–H10_Å": 1.84, "bonded": "Al to 1 Al; C to 1 Al; H to 1 Ta; Al to a spectator's Br (×2)"}, "top": {"eV_against_the_top_on_the_structures_mesh": 0.0, "parting_Al1–H10_Å": 2.1, "bonded": "H to 1 Ta; Al to a spectator's Br (×2)"}, "after": {"eV_against_the_top_on_the_structures_mesh": -0.38, "parting_Al1–H10_Å": 3.62, "bonded": "H to 1 Ta; Al to a spectator's Br (×2)"}}, "at_the_top": {"bonds_to_the_slab_Å": {"H10–Ta(s)": [1.9]}, "own_bonds_Å": {"Al1–C2": 1.97, "Al1–C6": 1.99}, "bader_charge_e": 0.22, "bader_charges_e": {"Al1": 2.21, "C2": -0.69, "C6": -0.76}, "work_function_eV": {"the_layer_alone": 5.25, "with_it": 4.77}, "wavenumbers_cm-1": "40 63 130 151 159 169 191 201 242 469 527 541 550 639 647 683 696 1180 1190 1300 1376 1394 1395 1407 2876 2911 2922 2997 3017 3032", "to_the_nearest_spectators_Å": ["Al1–Br(l) 2.59", "Al1–Br(l) 2.61", "H8–Br(l) 2.88"], "structure_Å": "Al1 0.00 0.00 1.81; C2 0.59 0.64 3.57; H3 -0.31 0.73 4.21; H4 1.28 -0.06 4.06; H5 1.06 1.63 3.55; C6 -1.34 -1.47 1.80; H7 -1.16 -1.80 2.85; H8 -2.40 -1.16 1.75; H9 -1.22 -2.41 1.24; H10 0.40 0.50 -0.19; Ta(s) 0.34 0.54 -2.10; Br(l) 1.97 -1.64 1.51; Br(l) -1.40 2.18 1.53; Br(l) -4.39 0.59 0.62"}}, "notes": ["In rev-vdW-DF2 the reactant's state has a rearranged layer and slab, which by themselves lie 0.58 eV below those against which the top is taken. The path wasn't joined to it, so no energy or rate is taken from that state.", "Al(CH3)2* is bound differently on the clean face (Al to 4 Al and 1 Ta), so the two faces' values are of unlike states.", "The two faces' tops are bound in unlike ways, so their difference includes a change of path.", "Where a top lies below the reactants or the products, the barrier is only the rise to the higher of those."], "doubts": ["Some of these results are doubtful; see the notes after them."], "notes_on_the_results": {"doubts": ["Al(CH3)2*, with the layer, moves an atom of the slab by about 1.58 Å, so it doesn't simply lie on the face as that was cut.", "H*, with the layer, moves an atom of the slab by about 1.58 Å, so it doesn't simply lie on the face as that was cut.", "On a rigid slab the saddle has no imaginary mode, so its lowest one is left out of the rates.", "The top, with the layer, moves an atom of the slab by about 1.58 Å, so it doesn't simply lie on the face as that was cut."]}, "run_times": ["a search for a fragment's layers with the learned potential PET-MAD (100 atoms): 2,437 s on 16 vCPUs (AMD EPYC).", "anneals by molecular dynamics, and relaxations with a learned potential, and not DFT (94 atoms): 85 s on one shared H100.", "relaxations with a learned potential, and not DFT (94 atoms): 1 s on one shared H100.", "rev-vdW-DF2 relaxation of a slab in our DFT code, 5 runs (94 atoms): 61 to 316 s each on 16 vCPUs (AMD EPYC, Intel Xeon).", "rev-vdW-DF2 single point on a slab in our DFT code, with a search for lower electronic states, 4 runs (94 to 104 atoms): 32 to 1,023 s each on 16 vCPUs (AMD EPYC, Intel Xeon).", "a search for a fragment's poses with the learned potential PET-MAD (94 atoms): 1,021 s on 16 vCPUs (Intel Xeon).", "a search for a step's saddles with the learned potential PET-MAD, 2 runs (94 to 104 atoms): 479 to 1,940 s each on 16 vCPUs (AMD EPYC).", "a search for a fragment's poses among spectators with the learned potential PET-MAD (104 atoms): 2,223 s on 16 vCPUs (Intel Xeon).", "rev-vdW-DF2 search for a saddle and its ends in our DFT code, with the learned potential PET-MAD choosing the steps (104 atoms): 772 s on 16 vCPUs (AMD EPYC).", "r²SCAN+rVV10 single point on a slab in our DFT code, with a search for lower electronic states, 2 runs (94 to 104 atoms): 164 to 236 s each on 16 vCPUs (AMD EPYC, Intel Xeon).", "optB88-vdW single point on a slab in our DFT code, with a search for lower electronic states, 2 runs (94 to 104 atoms): 83 to 186 s each on 16 vCPUs (Intel Xeon).", "RPBE single point on a slab in our DFT code, with a search for lower electronic states, 2 runs (94 to 104 atoms): 56 to 133 s each on 16 vCPUs (Intel Xeon).", "rev-vdW-DF2 force constants of an adsorbate by finite differences in our DFT code, 2 runs (104 atoms): 671 to 692 s each on 16 vCPUs (AMD EPYC)."]}